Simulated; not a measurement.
{"formula": "Ba2Pt6SnB", "space_group": "R-3m", "property": "plasma frequency and Fermi velocity", "method": {"name": "r²SCAN", "program": "The DFT code and BoltzTraP2 26.3.1", "known_error": "In our tests on 28 metals, its plasma frequencies missed the measured ones by 13% in the median and were mostly too high, most of all in the magnets Fe and FeSn, at 1.7 and 2.6 times the measured."}, "notes": ["BoltzTraP2 interpolated the bands from 2000 irreducible k-points. The sums over the Fermi surface are at 300 K, without spin–orbit coupling. The plasma frequency is Drude's, unscreened. All electrons are taken to have one mean free path λ, which isn't calculated. Correlations that make electrons heavier are left out."], "structure": {"cell": {"a": 6.046, "c": 19.283}, "sites": [["Ba", "6c", 0, 0, 0.2825], ["Pt", "18h", 0.1542, 0.8458, 0.112], ["Sn", "3a", 0, 0, 0], ["B", "3b", 0, 0, 0.5]], "relaxed_in": "r²SCAN", "starting_structure": "a calculated one from the Alexandria database"}, "values": {"plasma_frequency_eV": 3.17, "rms_fermi_velocity_1e5_m_per_s": 5.54, "resistivity_times_mean_free_path_1e-16_ohm_m2": 29.5, "lowest_plasma_frequency_eV": 2.1, "highest_plasma_frequency_eV": 3.58, "resistivity_times_mean_free_path_along_best_axis_1e-16_ohm_m2": 23.8, "resistivity_times_mean_free_path_along_worst_axis_1e-16_ohm_m2": 56.2}, "ground_state": {"method": "r²SCAN", "program": "dft", "energy_above_hull_meV_per_atom": 34, "magnetic_order": "none"}, "notes_on_the_results": {"notes": ["The plasma frequency is 3.58 eV in the ab plane and 2.10 along c, with a root mean square of 3.17. On their own k-mesh, these sums have 0.25 states per eV and atom at the Fermi level.", "The resistivity times λ is 23.8 × 10⁻¹⁶ Ω m² in the ab plane and 56.2 along c, with a harmonic mean of 29.5."]}, "run_times": {"this_property": ["r²SCAN single point with band energies (10 atoms, 245 k-points, bands at 49 k-points): 19 s on 4 vCPUs (AMD EPYC).", "r²SCAN single point with band energies, 9 runs (10 atoms, 245 k-points): from 14 s (bands at 146 k-points) to 32 s (bands at 1,000 k-points) on 16 vCPUs (AMD EPYC), summing to 3.7 min.", "BoltzTraP2, band interpolation and Boltzmann transport, 5 runs (10 atoms, 6 bands): from 4 s (49 irreducible k-points) to 25 s (2,000 irreducible k-points) on 4 vCPUs (AMD EPYC), summing to 45 s.", "Together these used 63 vCPU-minutes."]}}